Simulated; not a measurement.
{"formula": "Ba3ZnIrO6", "space_group": "C2/c", "property": "shifts of the vibrations at Γ with pressure", "method": {"name": "harmonic modes at Γ, from force constants by displacements in r²SCAN, in cells with 1% less and more volume, with the shape and atoms relaxed, in the same magnetic order", "program": "The DFT code, with our own scripts for the modes and their slopes", "known_error": "We haven't tested a magnet's slopes against measurement, but in 14 insulators without moments, half of 62 measured slopes, all under 10 cm⁻¹ per GPa, were met within 0.4."}, "notes": ["A Grüneisen parameter is −d ln ν/d ln V, and a slope is that times the frequency over the bulk modulus, both at zero pressure and 0 K.", "In our tests, two codes' Grüneisen parameters differed by up to 0.15 for lines above 170 cm⁻¹, and mostly by up to 0.4 for those from 90 to 150, and none under 90 was compared. For a line near 90 cm⁻¹ that pressure softens fast, they were −5.9 and −4.4.", "Polar modes are taken at their transverse frequencies.", "The cell's angles change too, so the axes' changes needn't add up to the volume's.", "The values leave out spin–orbit coupling.", "The remaining notes are on the crystal's structure and ground state.", "The magnetic orders were compared without spin–orbit coupling, which is strong on Ir, and can change which is lowest.", "r²SCAN can choose the wrong magnetic order, or give one to a crystal that really has none."], "caution": "Some of these results are doubtful; see the notes after them.", "structure": {"cell": {"a": 9.39, "b": 10.051, "c": 7.258, "beta": 93.29}, "sites": [["Ba", "4e", 0, 0.1159, 0.25], ["Ba", "8f", 0.1812, 0.4338, 0.3951], ["Zn", "4e", 0, 0.7593, 0.25], ["Ir", "4c", 0.25, 0.25, 0], ["O", "8f", 0.0725, 0.3458, 0.0619], ["O", "8f", 0.1213, 0.0985, 0.9094], ["O", "8f", 0.2012, 0.3141, 0.7306]], "relaxed_in": "r²SCAN", "starting_structure": "a guess, made by putting other elements into another crystal's structure, and relaxing or resizing it with learned potentials"}, "values": {"highest_mode_slope_cm-1_per_GPa": 5.3, "highest_mode_gruneisen_parameter": 0.82, "least_gruneisen_parameter_of_modes_from_50_cm-1": -5.2, "modes": [{"frequency_cm-1": 59, "symmetry": "Ag", "allowed_in": "Raman", "gruneisen_parameter": -5.2, "slope_cm-1_per_GPa": -3.2, "kinetic_energy_and_motion": "Zn 48%, Ba 43%"}, {"frequency_cm-1": 71, "symmetry": "Bu", "allowed_in": "infrared", "gruneisen_parameter": 0.1, "slope_cm-1_per_GPa": 0.0, "kinetic_energy_and_motion": "Zn 51%, Ba 30%"}, {"frequency_cm-1": 72, "symmetry": "Bg", "allowed_in": "Raman", "gruneisen_parameter": -1.2, "slope_cm-1_per_GPa": -0.9, "kinetic_energy_and_motion": "Zn 45%, Ba 44%"}, {"frequency_cm-1": 81, "symmetry": "Bg", "allowed_in": "Raman", "gruneisen_parameter": 2.5, "slope_cm-1_per_GPa": 2.1, "kinetic_energy_and_motion": "Ba 97%"}, {"frequency_cm-1": 85, "symmetry": "Bu", "allowed_in": "infrared", "gruneisen_parameter": 1.6, "slope_cm-1_per_GPa": 1.4, "kinetic_energy_and_motion": "Ba 81%"}, {"frequency_cm-1": 88, "symmetry": "Au", "allowed_in": "infrared", "gruneisen_parameter": 2.0, "slope_cm-1_per_GPa": 1.8, "kinetic_energy_and_motion": "Ba 98%"}, {"frequency_cm-1": 88, "symmetry": "Ag", "allowed_in": "Raman", "gruneisen_parameter": 2.7, "slope_cm-1_per_GPa": 2.5, "kinetic_energy_and_motion": "Ba 97%"}, {"frequency_cm-1": 93, "symmetry": "Bu", "allowed_in": "infrared", "gruneisen_parameter": 2.1, "slope_cm-1_per_GPa": 2.1, "kinetic_energy_and_motion": "Ba 89%"}, {"frequency_cm-1": 102, "symmetry": "Bg", "allowed_in": "Raman", "gruneisen_parameter": 1.8, "slope_cm-1_per_GPa": 1.9, "kinetic_energy_and_motion": "Ba 69%, Zn 29%"}, {"frequency_cm-1": 102, "symmetry": "Ag", "allowed_in": "Raman", "gruneisen_parameter": 1.1, "slope_cm-1_per_GPa": 1.2, "kinetic_energy_and_motion": "Ba 79%, Zn 17%"}, {"frequency_cm-1": 106, "symmetry": "Au", "allowed_in": "infrared", "gruneisen_parameter": -0.6, "slope_cm-1_per_GPa": -0.6, "kinetic_energy_and_motion": "Ir 40%, Ba 27%, Zn 25%"}, {"frequency_cm-1": 106, "symmetry": "Bu", "allowed_in": "infrared", "gruneisen_parameter": 1.2, "slope_cm-1_per_GPa": 1.4, "kinetic_energy_and_motion": "Ba 46%, Ir 40%"}, {"frequency_cm-1": 115, "symmetry": "Bu", "allowed_in": "infrared", "gruneisen_parameter": 0.8, "slope_cm-1_per_GPa": 0.9, "kinetic_energy_and_motion": "Ir 44%, Ba 26%, Zn 18%"}, {"frequency_cm-1": 116, "symmetry": "Bg", "allowed_in": "Raman", "gruneisen_parameter": 5.1, "slope_cm-1_per_GPa": 6.2, "kinetic_energy_and_motion": "Ba 83%"}, {"frequency_cm-1": 122, "symmetry": "Au", "allowed_in": "infrared", "gruneisen_parameter": 1.0, "slope_cm-1_per_GPa": 1.2, "kinetic_energy_and_motion": "Ba 57%, Ir 31%"}, {"frequency_cm-1": 125, "symmetry": "Ag", "allowed_in": "Raman", "gruneisen_parameter": 1.9, "slope_cm-1_per_GPa": 2.4, "kinetic_energy_and_motion": "Ba 80%, Zn 18%"}, {"frequency_cm-1": 127, "symmetry": "Bg", "allowed_in": "Raman", "gruneisen_parameter": 2.0, "slope_cm-1_per_GPa": 2.6, "kinetic_energy_and_motion": "Ba 84%"}, {"frequency_cm-1": 129, "symmetry": "Au", "allowed_in": "infrared", "gruneisen_parameter": 1.0, "slope_cm-1_per_GPa": 1.4, "kinetic_energy_and_motion": "Ir 49%, Ba 32%"}, {"frequency_cm-1": 133, "symmetry": "Bg", "allowed_in": "Raman", "gruneisen_parameter": 2.1, "slope_cm-1_per_GPa": 2.9, "kinetic_energy_and_motion": "Ba 73%, O 24%"}, {"frequency_cm-1": 138, "symmetry": "Bu", "allowed_in": "infrared", "gruneisen_parameter": 2.7, "slope_cm-1_per_GPa": 4.0, "kinetic_energy_and_motion": "Ba 47%, Ir 28%"}, {"frequency_cm-1": 139, "symmetry": "Au", "allowed_in": "infrared", "gruneisen_parameter": 1.0, "slope_cm-1_per_GPa": 1.5, "kinetic_energy_and_motion": "Zn 44%, Ba 44%"}, {"frequency_cm-1": 145, "symmetry": "Ag", "allowed_in": "Raman", "gruneisen_parameter": 2.1, "slope_cm-1_per_GPa": 3.1, "kinetic_energy_and_motion": "Ba 92%"}, {"frequency_cm-1": 147, "symmetry": "Bu", "allowed_in": "infrared", "gruneisen_parameter": 2.0, "slope_cm-1_per_GPa": 3.1, "kinetic_energy_and_motion": "Ba 68%, Ir 25%"}, {"frequency_cm-1": 153, "symmetry": "Au", "allowed_in": "infrared", "gruneisen_parameter": 1.7, "slope_cm-1_per_GPa": 2.8, "kinetic_energy_and_motion": "Ba 64%, Ir 25%"}, {"frequency_cm-1": 161, "symmetry": "Bg", "allowed_in": "Raman", "gruneisen_parameter": 3.8, "slope_cm-1_per_GPa": 6.3, "kinetic_energy_and_motion": "Ba 39%, O 36%, Zn 26%"}, {"frequency_cm-1": 166, "symmetry": "Au", "allowed_in": "infrared", "gruneisen_parameter": 1.6, "slope_cm-1_per_GPa": 2.9, "kinetic_energy_and_motion": "Ir 64%, Ba 22%"}, {"frequency_cm-1": 176, "symmetry": "Ag", "allowed_in": "Raman", "gruneisen_parameter": 0.58, "slope_cm-1_per_GPa": 1.1, "kinetic_energy_and_motion": "O 94%"}, {"frequency_cm-1": 181, "symmetry": "Bg", "allowed_in": "Raman", "gruneisen_parameter": 3.81, "slope_cm-1_per_GPa": 7.2, "kinetic_energy_and_motion": "O 74%, Zn 22%; stretches Zn–O"}, {"frequency_cm-1": 199, "symmetry": "Bg", "allowed_in": "Raman", "gruneisen_parameter": 2.13, "slope_cm-1_per_GPa": 4.4, "kinetic_energy_and_motion": "O 99%"}, {"frequency_cm-1": 214, "symmetry": "Ag", "allowed_in": "Raman", "gruneisen_parameter": 1.43, "slope_cm-1_per_GPa": 3.2, "kinetic_energy_and_motion": "O 98%"}, {"frequency_cm-1": 220, "symmetry": "Bu", "allowed_in": "infrared", "gruneisen_parameter": 0.48, "slope_cm-1_per_GPa": 1.1, "kinetic_energy_and_motion": "Zn 58%, O 22%, Ir 18%"}, {"frequency_cm-1": 243, "symmetry": "Bg", "allowed_in": "Raman", "gruneisen_parameter": 1.24, "slope_cm-1_per_GPa": 3.2, "kinetic_energy_and_motion": "O 64%, Zn 32%"}, {"frequency_cm-1": 255, "symmetry": "Ag", "allowed_in": "Raman", "gruneisen_parameter": -0.37, "slope_cm-1_per_GPa": -1.0, "kinetic_energy_and_motion": "O 93%; stretches Zn–O"}, {"frequency_cm-1": 265, "symmetry": "Bu", "allowed_in": "infrared", "gruneisen_parameter": 1.31, "slope_cm-1_per_GPa": 3.6, "kinetic_energy_and_motion": "O 98%"}, {"frequency_cm-1": 266, "symmetry": "Au", "allowed_in": "infrared", "gruneisen_parameter": -0.02, "slope_cm-1_per_GPa": -0.1, "kinetic_energy_and_motion": "O 93%"}, {"frequency_cm-1": 281, "symmetry": "Bg", "allowed_in": "Raman", "gruneisen_parameter": 4.74, "slope_cm-1_per_GPa": 13.9, "kinetic_energy_and_motion": "O 94%"}, {"frequency_cm-1": 282, "symmetry": "Au", "allowed_in": "infrared", "gruneisen_parameter": 0.78, "slope_cm-1_per_GPa": 2.3, "kinetic_energy_and_motion": "O 99%"}, {"frequency_cm-1": 300, "symmetry": "Bu", "allowed_in": "infrared", "gruneisen_parameter": 0.53, "slope_cm-1_per_GPa": 1.7, "kinetic_energy_and_motion": "O 88%"}, {"frequency_cm-1": 320, "symmetry": "Bu", "allowed_in": "infrared", "gruneisen_parameter": 0.59, "slope_cm-1_per_GPa": 2.0, "kinetic_energy_and_motion": "O 82%"}, {"frequency_cm-1": 324, "symmetry": "Au", "allowed_in": "infrared", "gruneisen_parameter": -0.2, "slope_cm-1_per_GPa": -0.7, "kinetic_energy_and_motion": "O 91%; stretches Zn–O"}, {"frequency_cm-1": 327, "symmetry": "Ag", "allowed_in": "Raman", "gruneisen_parameter": 0.38, "slope_cm-1_per_GPa": 1.3, "kinetic_energy_and_motion": "O 98%"}, {"frequency_cm-1": 336, "symmetry": "Bg", "allowed_in": "Raman", "gruneisen_parameter": 0.88, "slope_cm-1_per_GPa": 3.1, "kinetic_energy_and_motion": "O 96%"}, {"frequency_cm-1": 337, "symmetry": "Bu", "allowed_in": "infrared", "gruneisen_parameter": 0.15, "slope_cm-1_per_GPa": 0.5, "kinetic_energy_and_motion": "O 90%"}, {"frequency_cm-1": 352, "symmetry": "Ag", "allowed_in": "Raman", "gruneisen_parameter": 0.95, "slope_cm-1_per_GPa": 3.5, "kinetic_energy_and_motion": "O 99%"}, {"frequency_cm-1": 366, "symmetry": "Au", "allowed_in": "infrared", "gruneisen_parameter": 0.63, "slope_cm-1_per_GPa": 2.4, "kinetic_energy_and_motion": "O 93%"}, {"frequency_cm-1": 368, "symmetry": "Au", "allowed_in": "infrared", "gruneisen_parameter": 0.88, "slope_cm-1_per_GPa": 3.4, "kinetic_energy_and_motion": "O 97%"}, {"frequency_cm-1": 370, "symmetry": "Bu", "allowed_in": "infrared", "gruneisen_parameter": 1.09, "slope_cm-1_per_GPa": 4.2, "kinetic_energy_and_motion": "O 90%"}, {"frequency_cm-1": 392, "symmetry": "Bg", "allowed_in": "Raman", "gruneisen_parameter": 0.15, "slope_cm-1_per_GPa": 0.6, "kinetic_energy_and_motion": "O 90%; stretches Zn–O"}, {"frequency_cm-1": 422, "symmetry": "Bu", "allowed_in": "infrared", "gruneisen_parameter": 0.74, "slope_cm-1_per_GPa": 3.3, "kinetic_energy_and_motion": "O 85%; stretches Zn–O"}, {"frequency_cm-1": 434, "symmetry": "Ag", "allowed_in": "Raman", "gruneisen_parameter": 0.61, "slope_cm-1_per_GPa": 2.8, "kinetic_energy_and_motion": "O 100%; stretches Zn–O"}, {"frequency_cm-1": 447, "symmetry": "Au", "allowed_in": "infrared", "gruneisen_parameter": 1.64, "slope_cm-1_per_GPa": 7.7, "kinetic_energy_and_motion": "O 86%; stretches Ir–O"}, {"frequency_cm-1": 455, "symmetry": "Ag", "allowed_in": "Raman", "gruneisen_parameter": 3.95, "slope_cm-1_per_GPa": 18.8, "kinetic_energy_and_motion": "O 99%; stretches Ir–O"}, {"frequency_cm-1": 461, "symmetry": "Bg", "allowed_in": "Raman", "gruneisen_parameter": 4.77, "slope_cm-1_per_GPa": 23.0, "kinetic_energy_and_motion": "O 99%; stretches Ir–O"}, {"frequency_cm-1": 466, "symmetry": "Bu", "allowed_in": "infrared", "gruneisen_parameter": 1.26, "slope_cm-1_per_GPa": 6.2, "kinetic_energy_and_motion": "O 90%; stretches Ir–O"}, {"frequency_cm-1": 474, "symmetry": "Bu", "allowed_in": "infrared", "gruneisen_parameter": 1.02, "slope_cm-1_per_GPa": 5.1, "kinetic_energy_and_motion": "O 92%; stretches Ir–O"}, {"frequency_cm-1": 483, "symmetry": "Au", "allowed_in": "infrared", "gruneisen_parameter": 0.27, "slope_cm-1_per_GPa": 1.3, "kinetic_energy_and_motion": "O 96%; stretches Zn–O"}, {"frequency_cm-1": 504, "symmetry": "Au", "allowed_in": "infrared", "gruneisen_parameter": 1.48, "slope_cm-1_per_GPa": 7.8, "kinetic_energy_and_motion": "O 92%; stretches Ir–O"}, {"frequency_cm-1": 517, "symmetry": "Bu", "allowed_in": "infrared", "gruneisen_parameter": 1.58, "slope_cm-1_per_GPa": 8.5, "kinetic_energy_and_motion": "O 89%; stretches Ir–O"}, {"frequency_cm-1": 523, "symmetry": "Bg", "allowed_in": "Raman", "gruneisen_parameter": 1.22, "slope_cm-1_per_GPa": 6.7, "kinetic_energy_and_motion": "O 100%; stretches Ir–O"}, {"frequency_cm-1": 535, "symmetry": "Ag", "allowed_in": "Raman", "gruneisen_parameter": 1.22, "slope_cm-1_per_GPa": 6.8, "kinetic_energy_and_motion": "O 100%; stretches Ir–O"}, {"frequency_cm-1": 546, "symmetry": "Au", "allowed_in": "infrared", "gruneisen_parameter": 0.79, "slope_cm-1_per_GPa": 4.5, "kinetic_energy_and_motion": "O 90%; stretches Ir–O"}, {"frequency_cm-1": 584, "symmetry": "Bg", "allowed_in": "Raman", "gruneisen_parameter": 1.42, "slope_cm-1_per_GPa": 8.7, "kinetic_energy_and_motion": "O 100%; stretches Ir–O"}, {"frequency_cm-1": 623, "symmetry": "Ag", "allowed_in": "Raman", "gruneisen_parameter": 0.82, "slope_cm-1_per_GPa": 5.3, "kinetic_energy_and_motion": "O 100%; stretches Ir–O"}], "bulk_modulus_GPa": 95, "percent_change_of_axes_for_1_percent_of_volume": {"a": 0.21, "b": 0.24, "c": 0.55}}, "ground_state": {"method": "r²SCAN", "program": "dft", "energy_above_hull_meV_per_atom": 0, "magnetic_order": "ferromagnetic", "kind_of_order_is_decided_in_this_method": false}, "notes_on_the_results": {"notes": ["Those differ slightly, which adds to the error of any difference between the runs, and can by itself fail a check.", "In frozen waves, with the same functional and other k-points, the mode nearest to the one at 584 cm⁻¹ lies at 546, so that frequency is doubtful.", "A separate calculation of its harmonic spectrum, by frozen waves, found no imaginary mode at its own wavevectors.", "The remaining notes are on the crystal's structure and ground state.", "The crystal's relaxation began in space group R-3c with 22 atoms in the primitive cell, and didn't keep that symmetry.", "The magnetic order is undecided, since the lowest states are too close to rank with confidence.", "Without a U, the gap in r²SCAN of a compound with moments on an open d shell can be several times too narrow."]}, "run_times": {"this_property": ["r²SCAN relaxation in a fixed cell, 7 runs (22 atoms, 128 k-points, spin-polarised): from 33 s (1 step) to 1.9 min (6 steps) on 16 vCPUs (AMD EPYC), summing to 8.6 min.", "r²SCAN finite-difference Γ-point phonons with their ground state (22 atoms, 128 k-points, spin-polarised): 30 min on 16 vCPUs (Intel Xeon).", "r²SCAN finite-difference Γ-point phonons with their ground state, 3 runs (22 atoms, 500 k-points, spin-polarised): 2.8 to 4.3 h each on 16 vCPUs (Intel Xeon), summing to 11 h.", "Together these used 192 vCPU-hours."]}}